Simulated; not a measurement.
{"formula": "MgRu2As2", "space_group": "I4/mmm", "property": "Bader charges", "method": {"name": "r²SCAN, with Bader's analysis of the density", "program": "our DFT code", "known_error": "In our tests on over 100 crystals, our DFT code's and VASP's mean charges of an element differed by 0.01 e in the median, and by about 0.3 e at most, in perchlorates, where our DFT code's match a calculation with all the electrons."}, "notes": ["A Bader charge is not an oxidation state: in a salt it's usually smaller, and in an alloy it also counts how the atoms share the space.", "Our own script averages the atoms' charges, and gives any maximum of the density on a bond between two like atoms of a non-metal or metalloid to those atoms.", "Electrons between the atoms, as in an electride, count as an atom's unless the density has a maximum there."], "structure": {"cell": {"a": 4.196, "c": 9.645}, "sites": [["Mg", "2a", 0, 0, 0], ["Ru", "4d", 0, 0.5, 0.25], ["As", "4e", 0, 0, 0.3716]], "relaxed_in": "r²SCAN", "starting_structure": "a calculated one from the Alexandria database"}, "values": {"mean_charges_e": {"Mg": 1.63, "Ru": -0.49, "As": -0.32}, "mean_basin_volumes_Å3": {"Mg": 7.1, "Ru": 20.1, "As": 18.9}}, "ground_state": {"method": "r²SCAN", "program": "our DFT code", "energy_above_hull_meV_per_atom": 96, "magnetic_order": "none"}, "run_times": {"this_property": ["Our DFT code, r²SCAN single point with Bader charges (5 atoms, 1,125 k-points): 18 s on 4 vCPUs (Intel Xeon)."]}}